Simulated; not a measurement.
{"formula": "AgCrZrS4", "space_group": "P2/m", "property": "effective masses", "method": {"name": "r²SCAN without spin–orbit coupling or phonons, as the bare bands' conductivity masses, averaged over each edge's carriers at 300 K", "program": "The DFT code and BoltzTraP2 26.3.1", "known_error": "We have no test on magnets, whose masses depend strongly on the functional."}, "notes": ["A carrier's mass is the harmonic mean over directions.", "The distance to the next band is the least at one k-point, among the states within 0.1 eV of the edge.", "The moments are held in their order, which a real crystal may have lost at 300 K. Another order, even of nearly the same energy, can halve or double a heavy mass.", "The remaining notes are on the crystal's structure and ground state.", "r²SCAN can choose the wrong magnetic order, or give one to a crystal that really has none."], "caution": "The crystal's structure or ground state is in some doubt; see the notes after the results.", "values": {"electron_mass_mₑ": 0.68, "electron_masses_by_direction_mₑ": {"along b": 0.26, "at 3° from [10−1]": 2.1, "at 21° from a": 7.8}, "electron_density_of_states_mass_mₑ": 1.9, "effective_density_of_conduction_states_at_300_K_per_cm3": 6.3e+19, "distance_to_the_next_conduction_band_of_its_spin_eV": 0.0, "hole_mass_mₑ": 0.66, "hole_masses_by_direction_mₑ": {"at 25° from [10−1]": 0.33, "along b": 1.2, "at 14° from [101]": 1.5}, "hole_density_of_states_mass_mₑ": 0.84, "effective_density_of_valence_states_at_300_K_per_cm3": 1.9e+19, "distance_to_the_next_valence_band_of_its_spin_eV": 0.08}, "structure": {"cell": {"a": 6.148, "b": 3.624, "c": 12.825, "beta": 87.83}, "sites": [["Ag", "1a", 0, 0, 0], ["Ag", "1h", 0.5, 0.5, 0.5], ["Cr", "2m", 0.0293, 0, 0.7457], ["Zr", "2n", 0.5124, 0.5, 0.7536], ["S", "2m", 0.2932, 0, 0.3596], ["S", "2m", 0.3368, 0, 0.8664], ["S", "2n", 0.1329, 0.5, 0.1473], ["S", "2n", 0.1836, 0.5, 0.6392]], "relaxed_in": "r²SCAN", "starting_structure": "a calculated one from the Materials Project"}, "ground_state": {"method": "r²SCAN", "program": "dft", "energy_above_hull_meV_per_atom": 33, "magnetic_order": "antiferromagnetic"}, "notes_on_the_results": {"notes": ["The magnetic cell is twice as large as the crystal's primitive cell. That folds the bands, so the next band can be the same one, brought from another wavevector.", "The remaining notes are on the crystal's structure and ground state.", "Another structure of this formula, one from the Materials Project in space group Imma, lies 27 meV per atom below the crystal.", "Without a U, the gap in r²SCAN of a compound with moments on an open d shell can be several times too narrow."]}, "run_times": {"this_property": ["r²SCAN single point with band energies, 9 runs (28 atoms, 72 k-points, spin-polarised): from 22 s (bands at 1 k-point) to 3.0 min (bands at 255 k-points) on 16 vCPUs (AMD EPYC), summing to 17 min.", "BoltzTraP2, band interpolation and Boltzmann transport (28 atoms, 18 bands, 710 irreducible k-points): 23 s on 4 vCPUs (AMD EPYC).", "Together these used 4.4 vCPU-hours."]}}